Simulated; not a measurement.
{"formula": "CdZnTe2", "space_group": "I-42d", "property": "shifts of the vibrations at Γ with pressure", "method": {"name": "harmonic modes at Γ, from force constants by displacements in r²SCAN+rVV10, in cells with 2% less and more volume, with the shape and atoms relaxed", "program": "The DFT code, with our own scripts for the modes and their slopes", "known_error": "In our tests on 14 insulators without moments, half of 62 measured slopes, all under 10 cm⁻¹ per GPa, were met within 0.4, and nine in ten within 1.1."}, "notes": ["A Grüneisen parameter is −d ln ν/d ln V, and a slope is that times the frequency over the bulk modulus, both at zero pressure and 0 K.", "Under 50 cm⁻¹ neither a Grüneisen parameter nor a slope counts as a value, since a small error in the forces can change them much.", "In our tests, two codes' Grüneisen parameters differed by up to 0.15 for lines above 170 cm⁻¹, and mostly by up to 0.4 for those from 90 to 150, and none under 90 was compared. For a line near 90 cm⁻¹ that pressure softens fast, they were −5.9 and −4.4.", "Polar modes are taken at their transverse frequencies.", "The values leave out spin–orbit coupling.", "The remaining notes are on the crystal's structure and ground state.", "The gap in r²SCAN+rVV10 is typically 20 to 30% too narrow, by our tests.", "With spin–orbit coupling a gap in r²SCAN+rVV10 is usually too narrow, so it needn't be nearer the real one than the gap without."], "structure": {"cell": {"a": 6.321, "c": 12.476}, "sites": [["Cd", "4a", 0, 0, 0], ["Zn", "4b", 0, 0, 0.5], ["Te", "8d", 0.2745, 0.25, 0.125]], "relaxed_in": "r²SCAN+rVV10", "starting_structure": "a calculated one from the Materials Project"}, "values": {"highest_mode_slope_cm-1_per_GPa": 7.9, "highest_mode_gruneisen_parameter": 2.06, "least_gruneisen_parameter_of_modes_from_50_cm-1": -0.7, "modes": [{"frequency_cm-1": 40, "symmetry": "E", "allowed_in": "Raman and infrared", "gruneisen_parameter": null, "slope_cm-1_per_GPa": null, "kinetic_energy_and_motion": "Cd 47%, Te 43%"}, {"frequency_cm-1": 54, "symmetry": "B1", "allowed_in": "Raman", "gruneisen_parameter": -0.5, "slope_cm-1_per_GPa": -0.6, "kinetic_energy_and_motion": "Cd 49%, Te 35%, Zn 17%"}, {"frequency_cm-1": 55, "symmetry": "B2", "allowed_in": "Raman and infrared", "gruneisen_parameter": -0.5, "slope_cm-1_per_GPa": -0.6, "kinetic_energy_and_motion": "Te 38%, Cd 36%, Zn 26%"}, {"frequency_cm-1": 64, "symmetry": "E", "allowed_in": "Raman and infrared", "gruneisen_parameter": -0.7, "slope_cm-1_per_GPa": -0.9, "kinetic_energy_and_motion": "Te 49%, Zn 34%, Cd 17%"}, {"frequency_cm-1": 127, "symmetry": "A2", "allowed_in": "neither Raman nor infrared", "gruneisen_parameter": 1.4, "slope_cm-1_per_GPa": 3.7, "kinetic_energy_and_motion": "Te 100%"}, {"frequency_cm-1": 128, "symmetry": "A1", "allowed_in": "Raman", "gruneisen_parameter": 1.4, "slope_cm-1_per_GPa": 3.9, "kinetic_energy_and_motion": "Te 100%"}, {"frequency_cm-1": 135, "symmetry": "E", "allowed_in": "Raman and infrared", "gruneisen_parameter": 1.4, "slope_cm-1_per_GPa": 4.0, "kinetic_energy_and_motion": "Cd 64%, Zn 19%, Te 17%; stretches Cd–Te"}, {"frequency_cm-1": 138, "symmetry": "A2", "allowed_in": "neither Raman nor infrared", "gruneisen_parameter": 1.5, "slope_cm-1_per_GPa": 4.3, "kinetic_energy_and_motion": "Te 100%"}, {"frequency_cm-1": 148, "symmetry": "B1", "allowed_in": "Raman", "gruneisen_parameter": 1.2, "slope_cm-1_per_GPa": 3.9, "kinetic_energy_and_motion": "Cd 51%, Te 32%, Zn 17%; stretches Cd–Te"}, {"frequency_cm-1": 148, "symmetry": "B2", "allowed_in": "Raman and infrared", "gruneisen_parameter": 1.6, "slope_cm-1_per_GPa": 4.9, "kinetic_energy_and_motion": "Te 57%, Cd 38%; stretches Cd–Te"}, {"frequency_cm-1": 151, "symmetry": "E", "allowed_in": "Raman and infrared", "gruneisen_parameter": 1.8, "slope_cm-1_per_GPa": 5.8, "kinetic_energy_and_motion": "Te 55%, Cd 44%; stretches Cd–Te"}, {"frequency_cm-1": 169, "symmetry": "E", "allowed_in": "Raman and infrared", "gruneisen_parameter": 1.9, "slope_cm-1_per_GPa": 6.7, "kinetic_energy_and_motion": "Zn 64%, Te 34%; stretches Zn–Te"}, {"frequency_cm-1": 174, "symmetry": "E", "allowed_in": "Raman and infrared", "gruneisen_parameter": 2.17, "slope_cm-1_per_GPa": 8.0, "kinetic_energy_and_motion": "Zn 57%, Te 43%; stretches Zn–Te"}, {"frequency_cm-1": 179, "symmetry": "B1", "allowed_in": "Raman", "gruneisen_parameter": 1.84, "slope_cm-1_per_GPa": 7.0, "kinetic_energy_and_motion": "Zn 66%, Te 34%; stretches Zn–Te"}, {"frequency_cm-1": 182, "symmetry": "B2", "allowed_in": "Raman and infrared", "gruneisen_parameter": 2.06, "slope_cm-1_per_GPa": 7.9, "kinetic_energy_and_motion": "Zn 54%, Te 46%; stretches Zn–Te"}], "bulk_modulus_GPa": 47, "percent_change_of_axes_for_1_percent_of_volume": {"a": 0.32, "c": 0.35}}, "ground_state": {"method": "r²SCAN+rVV10", "program": "dft", "energy_above_hull_meV_per_atom": 4, "magnetic_order": "none"}, "notes_on_the_results": {"notes": ["A separate calculation of its harmonic spectrum, by frozen waves, found no imaginary mode at its own wavevectors."]}, "run_times": {"this_property": ["r²SCAN+rVV10 relaxation in a fixed cell, 5 runs (8 atoms, 147 k-points): from 8 s to 10 s (both of those: 1 step) on 16 vCPUs (AMD EPYC), summing to 45 s.", "r²SCAN+rVV10 finite-difference Γ-point phonons with their ground state, 4 runs (8 atoms): from 48 s (5×5×5 k-mesh) to 2.4 min (392 k-points) on 16 vCPUs (AMD EPYC), summing to 7.3 min.", "Together these used 2.2 vCPU-hours."]}}